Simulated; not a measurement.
{"material": "VPd₂ on F-terminated diamond(001)", "family": "contacts to diamond", "design": {"semiconductor": "diamond", "face": "(001)", "contact": "VPd2", "termination": "F"}, "name": "VPd₂ on F-terminated diamond(001)", "semiconductor": "diamond", "semiconductor_face": "(001)", "contact": "VPd2", "contact_structure": "relaxed from COD 1523676", "contact_space_group": "Immm", "spin": "none, so any magnetic order is left out", "terminating_element": "F", "segregated_element": null, "method": "Periodic cells of alternating semiconductor and contact, each with two interfaces and its own orientation of the contact, which takes the strain. The learned potential PET-MAD chose each cell's endings and arrangement. Our DFT code then relaxed all but the semiconductor's middle in r²SCAN (PAW, 480 eV). The shape in which cell 1 was searched couldn't hold the diamond's dimers in straight rows, so after its relaxation it was doubled, its dimers were aligned, and the potential and then r²SCAN relaxed it again, on the same k-points. A barrier joins r²SCAN's Fermi level to the bulk's HSE06 band edges through the electrostatic potential in that middle, with spin–orbit coupling in the valence edge. It and the interface energy are means of the cell's two interfaces. The interface energy is against the bulk semiconductor and the strained contact, whose strain energy is the learned potential's, at the chemical potentials given, which are in the middle of any range that is left free, and against the pure element for any added atoms. That with no reservoir has each cell at the potentials that favour it least, of those that the two crystals allow. A relaxation has settled once its forces are under 0.12 eV/Å and the next step promises under 0.03 eV, or once they are under 0.35 eV/Å and two steps have gained under 0.03 eV.", "check_against_measurements": {"summary": "This method failed its comparison with measurements on such contacts. Against published hole barriers of 38 contacts on bare or terminated diamond, it was 0.62 eV off (root mean square), and 0.31 eV too high on average. The difference between two contacts or terminations was 0.66 eV off, which ties with the 0.67 eV of predicting none. Compounds and interface energies are unchecked. That comparison came before terminated faces were made to keep their order, and a rerun of most of those cases was no better. The calculated gap is 5.30 eV, against a measured 5.47 (as quoted by Baumann and Nemanich, Journal of Applied Physics 83, 2072, 1998). So these values are this method's, and aren't known to be a real contact's.", "properties": {}}, "notes": ["the interface energy includes the added atoms' binding, against their own gas or crystal, so it can be negative", "every interface is clean and at 0 K; the search lets the outer 3 to 4 Å of each crystal mix, which for a reactive metal can take up most or all of the contact, as that may be only 11 Å thick", "the search is short and can miss the lowest arrangement, and the barriers have no image lowering or band bending", "the k-mesh is shifted to leave out the zone's centre, so states at a band's very edge aren't sampled; a negative barrier means that the Fermi level lies in the band, and its size is rough", "VASP supplied the band edges' small steps from the k-mesh to the true extrema, and the spin–orbit shift", "each face has one terminating atom for each of its outer atoms, and the search favoured arrangements that keep that layer on it under the contact"], "caution": "Some of these results are doubtful; see the notes after them.", "electron_barrier_eV": 1.26, "hole_barrier_eV": 4.03, "hse06_band_gap_eV": 5.3, "interface_energy_J_per_m2": -2.52, "interface_energy_with_no_reservoir_J_per_m2": -2.29, "values_are": "means over the cells", "cells_without_a_result": 0, "barrier_standard_error_eV": 0.18, "barrier_standard_error_is": "from these cells' scatter", "chemical_potentials_against_the_elements_eV": {"C": 0.0, "V": -0.42, "Pd": -0.21}, "cells": [{"contact_face": "(011)", "contact_strains_percent": [6.3, -3.3], "area_angstrom2": 76.1, "formula": "C240F24Pd48V18", "electron_barrier_eV": 1.44, "hole_barrier_eV": 3.85, "interface_energy_J_per_m2": -2.69, "k_mesh": [6, 2, 1], "largest_force_eV_per_angstrom": 0.335, "relaxation_settled": false, "thickest_mixed_layer_angstrom": 0.0, "contact_atoms": 66, "contact_atoms_over_3.6_angstrom_from_the_semiconductors": 66, "structure_from_the_learned_potential": {"lattice_angstrom": [[-5.035, 0.0, 0.0], [-5.035, -15.106, 0.0], [1.217, 3.199, 35.487]], "species": ["V", "V", "V", "Pd", "Pd", "Pd", "Pd", "Pd", "Pd", "F", "F", "F", "F", "F", "F", "C", "C", "C", "C", "C", "C", "C", "C", "C", "C", "C", "C", "C", "C", "C", "C", "C", "C", "C", "C", "C", "C", "C", "C", "C", "C", "C", "C", "C", "C", "C", "C", "C", "C", "C", "C", "C", "C", "C", "C", "C", "C", "C", "C", "C", "C", "C", "C", "C", "C", "C", "C", "C", "C", "C", "C", "C", "C", "C", "C", "C", "C", "C", "C", "C", "C", "C", "C", "C", "C", "C", "C", "C", "C", "C", "C", "C", "C", "C", "C", "C", "C", "C", "C", "C", "C", "C", "C", "C", "C", "C", "C", "C", "C", "C", "C", "C", "C", "C", "C", "C", "C", "C", "C", "C", "C", "C", "C", "C", "C", "C", "C", "C", "C", "C", "C", "C", "C", "C", "C", "F", "F", "F", "F", "F", "F", "Pd", "Pd", "Pd", "Pd", "Pd", "Pd", "V", "V", "V", "Pd", "Pd", "Pd", "Pd", "Pd", "Pd", "V", "V", "V", "Pd", "Pd", "Pd", "Pd", "Pd", "Pd", "V", "V", "V", "Pd", "Pd", "Pd", "Pd", "Pd", "Pd", "F", "F", "F", "F", "F", "F", "C", "C", "C", "C", "C", "C", "C", "C", "C", "C", "C", "C", "C", "C", "C", "C", "C", "C", "C", "C", "C", "C", "C", "C", "C", "C", "C", "C", "C", "C", "C", "C", "C", "C", "C", "C", "C", "C", "C", "C", "C", "C", "C", "C", "C", "C", "C", "C", "C", "C", "C", "C", "C", "C", "C", "C", "C", "C", "C", "C", "C", "C", "C", "C", "C", "C", "C", "C", "C", "C", "C", "C", "C", "C", "C", "C", "C", "C", "C", "C", "C", "C", "C", "C", "C", "C", "C", "C", "C", "C", "C", "C", "C", "C", "C", "C", "C", "C", "C", "C", "C", "C", "C", "C", "C", "C", "C", "C", "C", "C", "C", "C", "C", "C", "C", "C", "C", "C", "C", "C", "F", "F", "F", "F", "F", "F", "Pd", "Pd", "Pd", "Pd", "Pd", "Pd", "V", "V", "V", "Pd", "Pd", "Pd", "Pd", "Pd", "Pd", "V", "V", "V", "Pd", "Pd", "Pd", "Pd", "Pd", "Pd"], "cartesian_positions_angstrom": [[-4.393, -7.514, -14.803], [-3.551, -4.993, -14.794], [-2.716, -2.488, -14.79], [-4.27, -0.73, -13.677], [-5.925, -5.767, -13.67], [-5.098, -3.246, -13.668], [-3.436, -6.364, -12.7], [-1.786, -1.32, -12.684], [-2.607, -3.844, -12.678], [-6.305, -6.298, -10.105], [-3.762, -1.259, -10.104], [-1.249, -3.774, -10.096], [-3.793, -3.778, -10.094], [-3.812, -6.29, -10.082], [-1.219, -1.253, -10.082], [-6.752, -6.299, -8.822], [-3.322, -3.778, -8.818], [-3.315, -1.259, -8.82], [-3.326, -6.297, -8.807], [-1.714, -3.779, -8.818], [-1.706, -1.258, -8.806], [-6.379, -5.039, -8.025], [-6.377, -7.556, -8.023], [-3.693, -2.519, -8.025], [-1.339, -2.522, -8.022], [-3.696, -5.033, -8.023], [-3.698, -7.554, -8.019], [-5.037, -5.036, -7.212], [-5.033, -2.521, -7.21], [-5.037, -7.56, -7.206], [-5.03, 0.004, -7.205], [-2.518, -5.036, -7.032], [-2.517, -2.519, -7.032], [-5.035, -3.779, -6.278], [-5.037, -6.295, -6.287], [-5.032, -1.261, -6.285], [-2.518, -6.296, -6.175], [-2.516, -1.261, -6.174], [-2.518, -3.778, -6.179], [-6.282, -3.777, -5.34], [-3.793, -6.296, -5.342], [-3.789, -3.777, -5.339], [-6.279, -6.296, -5.34], [-3.79, -1.257, -5.34], [-1.241, -1.258, -5.34], [-3.793, -5.037, -4.45], [-6.278, -5.037, -4.45], [-3.791, -7.553, -4.45], [-1.242, -2.518, -4.45], [-3.791, 0.0, -4.449], [-3.793, -2.516, -4.45], [-5.036, -5.036, -3.561], [-5.036, -2.518, -3.561], [-2.518, -5.036, -3.561], [-2.518, -2.518, -3.561], [-2.518, 0.0, -3.561], [0.0, 0.0, -3.561], [-5.036, -3.777, -2.67], [-5.036, -1.259, -2.67], [-2.518, -3.777, -2.67], [-2.518, -1.259, -2.67], [-5.036, -6.294, -2.67], [-2.518, -6.294, -2.67], [-3.777, -6.294, -1.78], [-3.777, -3.777, -1.78], [-6.294, -6.294, -1.78], [-6.294, -3.777, -1.78], [-1.259, -1.259, -1.78], [-3.777, -1.259, -1.78], [-3.777, -5.036, -0.89], [-3.777, -2.518, -0.89], [-6.294, -5.036, -0.89], [-1.259, -2.518, -0.89], [-1.259, 0.0, -0.89], [-3.777, 0.0, -0.89], [-2.518, -7.553, 0.0], [-2.518, -5.036, 0.0], [-5.036, -7.553, 0.0], [-5.036, -5.036, 0.0], [-5.036, -2.518, 0.0], [-2.518, -2.518, 0.0], [-2.518, -6.294, 0.89], [-2.518, -3.777, 0.89], [-5.036, -6.294, 0.89], [-5.036, -3.777, 0.89], [-5.036, -1.259, 0.89], [-2.518, -1.259, 0.89], [-3.777, -1.259, 1.78], [-6.294, -6.294, 1.78], [-1.259, -1.259, 1.78], [-3.777, -6.294, 1.78], [-3.777, -3.777, 1.78], [-1.259, -3.777, 1.78], [-6.294, -7.553, 2.67], [-6.294, -5.036, 2.67], [-3.777, -7.553, 2.67], [-3.777, -5.036, 2.67], [-3.777, -2.518, 2.67], [-1.259, -2.518, 2.67], [-2.518, -2.518, 3.561], [-5.036, -7.553, 3.561], [-5.036, -2.518, 3.561], [-2.518, -7.553, 3.561], [-2.518, -5.036, 3.561], [-5.036, -5.036, 3.561], [-2.512, -3.777, 4.452], [-5.048, -3.777, 4.451], [-5.044, -1.258, 4.451], [-5.047, -6.295, 4.45], [-2.509, -1.258, 4.45], [-2.508, -6.294, 4.449], [-6.296, -6.295, 5.394], [-1.262, -3.777, 5.388], [-3.776, -1.256, 5.295], [-3.78, -3.774, 5.289], [-1.261, -1.26, 5.392], [-3.777, -6.294, 5.295], [-3.775, 0.005, 6.147], [-6.297, -5.034, 6.317], [-3.78, -2.513, 6.147], [-1.264, -2.523, 6.315], [-3.777, -5.034, 6.149], [-3.778, -7.552, 6.15], [-4.96, -2.517, 7.129], [-4.951, 0.005, 7.134], [-4.957, -5.038, 7.127], [-2.602, -5.038, 7.13], [-2.604, -2.517, 7.134], [-2.602, 0.002, 7.136], [-4.59, -3.777, 7.92], [-4.589, -1.259, 7.92], [-8.004, -6.296, 7.927], [-4.588, -6.298, 7.922], [-2.974, -1.259, 7.931], [-2.971, -3.779, 7.933], [-5.075, -3.777, 9.194], [-5.075, -1.255, 9.192], [-5.046, -6.299, 9.206], [-2.506, -6.295, 9.208], [-2.518, -1.254, 9.207], [-2.513, -3.781, 9.212], [-6.233, -6.346, 11.812], [-4.524, -1.317, 11.793], [-5.372, -3.834, 11.811], [-3.747, -6.93, 12.771], [-2.893, -4.415, 12.777], [-2.04, -1.903, 12.771], [-3.579, -0.152, 13.895], [-5.26, -5.185, 13.91], [-4.415, -2.66, 13.905], [-1.762, -3.367, 15.074], [-2.602, -5.887, 15.071], [-0.925, -0.849, 15.07], [-4.347, -4.038, 16.138], [-5.186, -6.558, 16.137], [-3.51, -1.52, 16.137], [-0.862, -2.237, 17.294], [-1.701, -4.755, 17.294], [-2.543, -7.273, 17.29], [-3.25, -2.947, 18.455], [-4.091, -5.465, 18.455], [-2.41, -0.431, 18.455], [-5.836, -3.614, 19.517], [-6.676, -6.133, 19.516], [-4.995, -1.098, 19.515], [-6.914, -15.088, -14.8], [-6.069, -12.564, -14.804], [-5.232, -10.041, -14.804], [-6.758, -8.289, -13.674], [-8.451, -13.326, -13.683], [-7.596, -10.811, -13.677], [-5.972, -13.91, -12.702], [-4.267, -8.883, -12.71], [-5.109, -11.399, -12.703], [-8.8, -13.842, -10.094], [-6.294, -8.814, -10.098], [-3.786, -11.325, -10.094], [-6.286, -11.325, -10.085], [-6.253, -13.844, -10.081], [-3.805, -8.813, -10.086], [-8.35, -13.847, -8.814], [-6.748, -11.33, -8.802], [-6.75, -8.813, -8.819], [-6.738, -13.848, -8.803], [-3.326, -11.327, -8.811], [-3.326, -8.814, -8.806], [-8.729, -12.584, -8.016], [-8.725, -15.107, -8.023], [-6.377, -10.071, -8.014], [-3.697, -10.073, -8.012], [-6.373, -12.586, -8.011], [-6.37, -15.108, -8.017], [-7.552, -12.584, -7.029], [-7.554, -10.077, -7.028], [-7.549, -15.108, -7.028], [-7.554, -7.553, -7.031], [-5.033, -12.587, -7.2], [-5.037, -10.075, -7.2], [-7.554, -11.331, -6.169], [-7.551, -13.843, -6.173], [-7.552, -8.817, -6.173], [-5.033, -13.849, -6.274], [-5.036, -8.812, -6.273], [-5.034, -11.331, -6.27], [-8.825, -11.329, -5.332], [-6.28, -13.846, -5.335], [-6.282, -11.331, -5.334], [-8.822, -13.848, -5.335], [-6.282, -8.814, -5.334], [-3.788, -8.814, -5.335], [-6.283, -12.588, -4.449], [-8.823, -12.59, -4.45], [-6.28, -15.106, -4.45], [-3.788, -10.071, -4.449], [-6.28, -7.553, -4.449], [-6.283, -10.073, -4.45], [-7.553, -12.589, -3.561], [-7.553, -10.071, -3.561], [-5.035, -12.589, -3.561], [-5.035, -10.071, -3.561], [-5.035, -7.553, -3.561], [-2.518, -7.553, -3.561], [-7.553, -11.33, -2.67], [-7.553, -8.812, -2.67], [-5.035, -11.33, -2.67], [-5.035, -8.812, -2.67], [-7.553, -13.848, -2.67], [-5.035, -13.848, -2.67], [-6.294, -13.848, -1.78], [-6.294, -11.33, -1.78], [-8.812, -13.848, -1.78], [-8.812, -11.33, -1.78], [-3.777, -8.812, -1.78], [-6.294, -8.812, -1.78], [-6.294, -12.589, -0.89], [-6.294, -10.071, -0.89], [-8.812, -12.589, -0.89], [-3.777, -10.071, -0.89], [-3.777, -7.553, -0.89], [-6.294, -7.553, -0.89], [-5.035, -15.106, 0.0], [-5.035, -12.589, 0.0], [-7.553, -15.106, 0.0], [-7.553, -12.589, 0.0], [-7.553, -10.071, 0.0], [-5.035, -10.071, 0.0], [-5.035, -13.848, 0.89], [-5.035, -11.33, 0.89], [-7.553, -13.848, 0.89], [-7.553, -11.33, 0.89], [-7.553, -8.812, 0.89], [-5.035, -8.812, 0.89], [-6.294, -8.812, 1.78], [-8.812, -13.848, 1.78], [-3.777, -8.812, 1.78], [-6.294, -13.848, 1.78], [-6.294, -11.33, 1.78], [-3.777, -11.33, 1.78], [-8.812, -15.106, 2.67], [-8.812, -12.589, 2.67], [-6.294, -15.106, 2.67], [-6.294, -12.589, 2.67], [-6.294, -10.071, 2.67], [-3.777, -10.071, 2.67], [-5.035, -10.071, 3.561], [-7.553, -15.106, 3.561], [-7.553, -10.071, 3.561], [-5.035, -15.106, 3.561], [-5.035, -12.589, 3.561], [-7.553, -12.589, 3.561], [-5.045, -11.33, 4.449], [-7.546, -11.331, 4.45], [-7.544, -8.812, 4.451], [-7.54, -13.847, 4.446], [-5.044, -8.812, 4.45], [-5.046, -13.847, 4.448], [-8.81, -13.845, 5.289], [-3.778, -11.329, 5.294], [-6.293, -8.814, 5.386], [-6.295, -11.327, 5.391], [-3.777, -8.812, 5.289], [-6.294, -13.847, 5.388], [-6.296, -7.556, 6.315], [-8.814, -12.589, 6.147], [-6.292, -10.066, 6.316], [-3.778, -10.071, 6.149], [-6.296, -12.587, 6.321], [-6.293, -15.106, 6.322], [-7.633, -10.068, 7.128], [-7.635, -7.553, 7.128], [-7.638, -12.589, 7.132], [-4.953, -12.587, 7.137], [-4.953, -10.071, 7.137], [-4.957, -7.557, 7.13], [-7.998, -11.327, 7.921], [-8.005, -8.812, 7.924], [-9.618, -13.844, 7.935], [-8.002, -13.847, 7.932], [-4.588, -8.812, 7.94], [-4.577, -11.329, 7.934], [-7.508, -11.328, 9.19], [-7.52, -8.813, 9.198], [-7.52, -13.849, 9.204], [-5.056, -13.843, 9.21], [-5.046, -8.806, 9.219], [-5.027, -11.336, 9.212], [-8.734, -13.9, 11.784], [-7.077, -8.861, 11.818], [-7.906, -11.38, 11.807], [-6.245, -14.494, 12.761], [-5.417, -11.974, 12.762], [-4.586, -9.452, 12.766], [-6.097, -7.708, 13.909], [-7.779, -12.754, 13.897], [-6.936, -10.234, 13.907], [-4.282, -10.924, 15.062], [-5.124, -13.44, 15.065], [-3.442, -8.406, 15.064], [-6.868, -11.594, 16.136], [-7.709, -14.11, 16.136], [-6.027, -9.077, 16.137], [-3.385, -9.791, 17.286], [-4.224, -12.308, 17.286], [-5.06, -14.826, 17.29], [-5.771, -10.503, 18.454], [-6.608, -13.022, 18.453], [-4.932, -7.984, 18.454], [-8.356, -11.171, 19.506], [-9.193, -13.689, 19.51], [-7.516, -8.652, 19.509]]}, "structure_relaxed_in_r2scan": {"lattice_angstrom": [[-5.035, 0.0, 0.0], [-5.035, -15.106, 0.0], [1.182, 3.185, 36.184]], "species": ["V", "V", "V", "Pd", "Pd", "Pd", "Pd", "Pd", "Pd", "F", "F", "F", "F", "F", "F", "C", "C", "C", "C", "C", "C", "C", "C", "C", "C", "C", "C", "C", "C", "C", "C", "C", "C", "C", "C", "C", "C", "C", "C", "C", "C", "C", "C", "C", "C", "C", "C", "C", "C", "C", "C", "C", "C", "C", "C", "C", "C", "C", "C", "C", "C", "C", "C", "C", "C", "C", "C", "C", "C", "C", "C", "C", "C", "C", "C", "C", "C", "C", "C", "C", "C", "C", "C", "C", "C", "C", "C", "C", "C", "C", "C", "C", "C", "C", "C", "C", "C", "C", "C", "C", "C", "C", "C", "C", "C", "C", "C", "C", "C", "C", "C", "C", "C", "C", "C", "C", "C", "C", "C", "C", "C", "C", "C", "C", "C", "C", "C", "C", "C", "C", "C", "C", "C", "C", "C", "F", "F", "F", "F", "F", "F", "Pd", "Pd", "Pd", "Pd", "Pd", "Pd", "V", "V", "V", "Pd", "Pd", "Pd", "Pd", "Pd", "Pd", "V", "V", "V", "Pd", "Pd", "Pd", "Pd", "Pd", "Pd", "V", "V", "V", "Pd", "Pd", "Pd", "Pd", "Pd", "Pd", "F", "F", "F", "F", "F", "F", "C", "C", "C", "C", "C", "C", "C", "C", "C", "C", "C", "C", "C", "C", "C", "C", "C", "C", "C", "C", "C", "C", "C", "C", "C", "C", "C", "C", "C", "C", "C", "C", "C", "C", "C", "C", "C", "C", "C", "C", "C", "C", "C", "C", "C", "C", "C", "C", "C", "C", "C", "C", "C", "C", "C", "C", "C", "C", "C", "C", "C", "C", "C", "C", "C", "C", "C", "C", "C", "C", "C", "C", "C", "C", "C", "C", "C", "C", "C", "C", "C", "C", "C", "C", "C", "C", "C", "C", "C", "C", "C", "C", "C", "C", "C", "C", "C", "C", "C", "C", "C", "C", "C", "C", "C", "C", "C", "C", "C", "C", "C", "C", "C", "C", "C", "C", "C", "C", "C", "C", "F", "F", "F", "F", "F", "F", "Pd", "Pd", "Pd", "Pd", "Pd", "Pd", "V", "V", "V", "Pd", "Pd", "Pd", "Pd", "Pd", "Pd", "V", "V", "V", "Pd", "Pd", "Pd", "Pd", "Pd", "Pd"], "cartesian_positions_angstrom": [[-4.419, -7.496, -15.206], [-3.579, -4.977, -15.206], [-2.739, -2.457, -15.205], [-4.265, -0.738, -14.038], [-5.938, -5.775, -14.036], [-5.097, -3.257, -14.037], [-3.425, -6.331, -13.105], [-1.751, -1.294, -13.103], [-2.583, -3.814, -13.104], [-6.3, -6.297, -10.111], [-3.773, -1.257, -10.115], [-1.256, -3.776, -10.104], [-3.781, -3.778, -10.099], [-3.788, -6.294, -10.109], [-1.253, -1.261, -10.109], [-6.746, -6.297, -8.837], [-3.327, -3.778, -8.828], [-3.327, -1.258, -8.84], [-3.33, -6.295, -8.836], [-1.708, -3.776, -8.83], [-1.707, -1.259, -8.835], [-6.379, -5.038, -8.03], [-6.376, -7.552, -8.027], [-3.693, -2.515, -8.029], [-1.338, -2.516, -8.028], [-3.698, -5.04, -8.028], [-3.699, -7.552, -8.03], [-5.039, -5.041, -7.222], [-5.033, -2.512, -7.221], [-5.036, -7.554, -7.219], [-5.033, -0.001, -7.221], [-2.52, -5.037, -7.038], [-2.516, -2.519, -7.037], [-5.036, -3.777, -6.299], [-5.039, -6.296, -6.288], [-5.033, -1.257, -6.288], [-2.518, -6.299, -6.185], [-2.517, -1.256, -6.185], [-2.518, -3.778, -6.181], [-6.277, -3.774, -5.347], [-3.791, -6.292, -5.345], [-3.795, -3.778, -5.347], [-6.283, -6.292, -5.341], [-3.788, -1.263, -5.342], [-1.244, -1.26, -5.344], [-3.79, -5.034, -4.452], [-6.281, -5.031, -4.452], [-3.79, -7.549, -4.452], [-1.245, -2.518, -4.452], [-3.79, -0.003, -4.452], [-3.79, -2.523, -4.452], [-5.036, -5.036, -3.561], [-5.036, -2.518, -3.561], [-2.518, -5.036, -3.561], [-2.518, -2.518, -3.561], [-2.518, 0.0, -3.561], [0.0, 0.0, -3.561], [-5.036, -3.777, -2.67], [-5.036, -1.259, -2.67], [-2.518, -3.777, -2.67], [-2.518, -1.259, -2.67], [-5.036, -6.294, -2.67], [-2.518, -6.294, -2.67], [-3.777, -6.294, -1.78], [-3.777, -3.777, -1.78], [-6.294, -6.294, -1.78], [-6.294, -3.777, -1.78], [-1.259, -1.259, -1.78], [-3.777, -1.259, -1.78], [-3.777, -5.036, -0.89], [-3.777, -2.518, -0.89], [-6.294, -5.036, -0.89], [-1.259, -2.518, -0.89], [-1.259, 0.0, -0.89], [-3.777, 0.0, -0.89], [-2.518, -7.553, 0.0], [-2.518, -5.036, 0.0], [-5.036, -7.553, 0.0], [-5.036, -5.036, 0.0], [-5.036, -2.518, 0.0], [-2.518, -2.518, 0.0], [-2.518, -6.294, 0.89], [-2.518, -3.777, 0.89], [-5.036, -6.294, 0.89], [-5.036, -3.777, 0.89], [-5.036, -1.259, 0.89], [-2.518, -1.259, 0.89], [-3.777, -1.259, 1.78], [-6.294, -6.294, 1.78], [-1.259, -1.259, 1.78], [-3.777, -6.294, 1.78], [-3.777, -3.777, 1.78], [-1.259, -3.777, 1.78], [-6.294, -7.553, 2.67], [-6.294, -5.036, 2.67], [-3.777, -7.553, 2.67], [-3.777, -5.036, 2.67], [-3.777, -2.518, 2.67], [-1.259, -2.518, 2.67], [-2.518, -2.518, 3.561], [-5.036, -7.553, 3.561], [-5.036, -2.518, 3.561], [-2.518, -7.553, 3.561], [-2.518, -5.036, 3.561], [-5.036, -5.036, 3.561], [-2.506, -3.777, 4.452], [-5.046, -3.776, 4.453], [-5.043, -1.259, 4.453], [-5.046, -6.294, 4.451], [-2.511, -1.259, 4.452], [-2.507, -6.294, 4.451], [-6.294, -6.296, 5.395], [-1.258, -3.778, 5.396], [-3.777, -1.259, 5.3], [-3.775, -3.777, 5.294], [-1.26, -1.261, 5.392], [-3.776, -6.294, 5.294], [-3.779, 0.003, 6.153], [-6.293, -5.037, 6.324], [-3.776, -2.52, 6.152], [-1.259, -2.519, 6.324], [-3.775, -5.036, 6.15], [-3.777, -7.552, 6.152], [-4.957, -2.516, 7.136], [-4.96, 0.0, 7.138], [-4.955, -5.038, 7.135], [-2.595, -5.035, 7.134], [-2.596, -2.52, 7.137], [-2.597, -0.005, 7.135], [-4.587, -3.777, 7.936], [-4.591, -1.258, 7.943], [-8.001, -6.291, 7.945], [-4.589, -6.296, 7.943], [-2.968, -1.263, 7.944], [-2.964, -3.779, 7.946], [-5.048, -3.776, 9.206], [-5.053, -1.253, 9.213], [-5.041, -6.296, 9.215], [-2.512, -6.29, 9.217], [-2.518, -1.264, 9.216], [-2.515, -3.774, 9.219], [-6.238, -6.384, 12.152], [-4.541, -1.352, 12.15], [-5.383, -3.872, 12.152], [-3.725, -6.934, 13.07], [-2.874, -4.419, 13.073], [-2.029, -1.906, 13.07], [-3.543, -0.19, 14.246], [-5.228, -5.222, 14.25], [-4.382, -2.704, 14.249], [-1.762, -3.393, 15.381], [-2.602, -5.912, 15.379], [-0.922, -0.876, 15.378], [-4.34, -4.052, 16.458], [-5.18, -6.57, 16.457], [-3.501, -1.534, 16.458], [-0.873, -2.246, 17.608], [-1.712, -4.764, 17.608], [-2.553, -7.283, 17.606], [-3.279, -2.964, 18.764], [-4.118, -5.482, 18.763], [-2.44, -0.446, 18.764], [-5.857, -3.62, 19.836], [-6.695, -6.137, 19.836], [-5.018, -1.102, 19.836], [-6.935, -15.048, -15.207], [-6.089, -12.53, -15.207], [-5.251, -10.011, -15.205], [-6.772, -8.294, -14.036], [-8.458, -13.33, -14.042], [-7.607, -10.814, -14.04], [-5.947, -13.881, -13.105], [-4.256, -8.852, -13.104], [-5.093, -11.368, -13.104], [-8.815, -13.853, -10.104], [-6.293, -8.81, -10.098], [-3.784, -11.332, -10.1], [-6.288, -11.329, -10.1], [-6.283, -13.852, -10.102], [-3.794, -8.805, -10.103], [-8.362, -13.848, -8.833], [-6.744, -11.332, -8.829], [-6.745, -8.814, -8.827], [-6.742, -13.849, -8.83], [-3.33, -11.329, -8.828], [-3.33, -8.811, -8.832], [-8.73, -12.589, -8.025], [-8.729, -15.108, -8.028], [-6.373, -10.074, -8.025], [-3.697, -10.068, -8.025], [-6.373, -12.591, -8.026], [-6.372, -15.108, -8.03], [-7.552, -12.589, -7.037], [-7.552, -10.071, -7.038], [-7.55, -15.1, -7.039], [-7.556, -7.56, -7.04], [-5.034, -12.588, -7.217], [-5.035, -10.074, -7.215], [-7.553, -11.33, -6.18], [-7.553, -13.845, -6.174], [-7.553, -8.815, -6.176], [-5.033, -13.85, -6.29], [-5.035, -8.811, -6.289], [-5.034, -11.332, -6.285], [-8.825, -11.327, -5.34], [-6.275, -13.848, -5.341], [-6.28, -11.332, -5.342], [-8.828, -13.848, -5.338], [-6.277, -8.814, -5.34], [-3.793, -8.81, -5.34], [-6.282, -12.589, -4.451], [-8.824, -12.586, -4.452], [-6.281, -15.108, -4.452], [-3.788, -10.069, -4.451], [-6.281, -7.553, -4.452], [-6.282, -10.074, -4.451], [-7.553, -12.589, -3.561], [-7.553, -10.071, -3.561], [-5.035, -12.589, -3.561], [-5.035, -10.071, -3.561], [-5.035, -7.553, -3.561], [-2.518, -7.553, -3.561], [-7.553, -11.33, -2.67], [-7.553, -8.812, -2.67], [-5.035, -11.33, -2.67], [-5.035, -8.812, -2.67], [-7.553, -13.848, -2.67], [-5.035, -13.848, -2.67], [-6.294, -13.848, -1.78], [-6.294, -11.33, -1.78], [-8.812, -13.848, -1.78], [-8.812, -11.33, -1.78], [-3.777, -8.812, -1.78], [-6.294, -8.812, -1.78], [-6.294, -12.589, -0.89], [-6.294, -10.071, -0.89], [-8.812, -12.589, -0.89], [-3.777, -10.071, -0.89], [-3.777, -7.553, -0.89], [-6.294, -7.553, -0.89], [-5.035, -15.106, 0.0], [-5.035, -12.589, 0.0], [-7.553, -15.106, 0.0], [-7.553, -12.589, 0.0], [-7.553, -10.071, 0.0], [-5.035, -10.071, 0.0], [-5.035, -13.848, 0.89], [-5.035, -11.33, 0.89], [-7.553, -13.848, 0.89], [-7.553, -11.33, 0.89], [-7.553, -8.812, 0.89], [-5.035, -8.812, 0.89], [-6.294, -8.812, 1.78], [-8.812, -13.848, 1.78], [-3.777, -8.812, 1.78], [-6.294, -13.848, 1.78], [-6.294, -11.33, 1.78], [-3.777, -11.33, 1.78], [-8.812, -15.106, 2.67], [-8.812, -12.589, 2.67], [-6.294, -15.106, 2.67], [-6.294, -12.589, 2.67], [-6.294, -10.071, 2.67], [-3.777, -10.071, 2.67], [-5.035, -10.071, 3.561], [-7.553, -15.106, 3.561], [-7.553, -10.071, 3.561], [-5.035, -15.106, 3.561], [-5.035, -12.589, 3.561], [-7.553, -12.589, 3.561], [-5.042, -11.33, 4.452], [-7.548, -11.33, 4.452], [-7.545, -8.812, 4.452], [-7.545, -13.848, 4.451], [-5.046, -8.812, 4.452], [-5.044, -13.848, 4.452], [-8.812, -13.844, 5.298], [-3.777, -11.329, 5.302], [-6.295, -8.81, 5.393], [-6.295, -11.329, 5.39], [-3.778, -8.811, 5.296], [-6.295, -13.846, 5.393], [-6.295, -7.554, 6.325], [-8.812, -12.588, 6.158], [-6.296, -10.069, 6.32], [-3.78, -10.068, 6.154], [-6.292, -12.586, 6.323], [-6.295, -15.108, 6.321], [-7.632, -10.07, 7.135], [-7.632, -7.548, 7.137], [-7.628, -12.587, 7.138], [-4.958, -12.585, 7.142], [-4.961, -10.073, 7.137], [-4.957, -7.554, 7.136], [-7.998, -11.328, 7.94], [-8.0, -8.81, 7.938], [-9.624, -13.847, 7.943], [-8.001, -13.849, 7.936], [-4.588, -8.814, 7.942], [-4.586, -11.327, 7.948], [-7.535, -11.336, 9.209], [-7.537, -8.809, 9.208], [-7.544, -13.843, 9.206], [-5.045, -13.847, 9.214], [-5.039, -8.817, 9.213], [-5.039, -11.33, 9.219], [-8.747, -13.937, 12.151], [-7.075, -8.9, 12.153], [-7.907, -11.42, 12.154], [-6.233, -14.493, 13.067], [-5.396, -11.974, 13.067], [-4.56, -9.455, 13.067], [-6.066, -7.741, 14.248], [-7.738, -12.777, 14.248], [-6.898, -10.257, 14.249], [-4.28, -10.948, 15.375], [-5.119, -13.466, 15.375], [-3.442, -8.43, 15.376], [-6.857, -11.606, 16.457], [-7.697, -14.123, 16.456], [-6.019, -9.087, 16.458], [-3.394, -9.801, 17.605], [-4.233, -12.319, 17.605], [-5.071, -14.836, 17.607], [-5.797, -10.518, 18.764], [-6.636, -13.036, 18.763], [-4.957, -8.0, 18.764], [-8.375, -11.174, 19.831], [-9.215, -13.691, 19.834], [-7.535, -8.655, 19.832]]}}, {"contact_face": "(101)", "contact_strains_percent": [6.4, -3.1], "area_angstrom2": 50.7, "formula": "C152F16Pd30V12", "electron_barrier_eV": 1.09, "hole_barrier_eV": 4.21, "interface_energy_J_per_m2": -2.36, "k_mesh": [6, 4, 1], "largest_force_eV_per_angstrom": 0.318, "relaxation_settled": true, "thickest_mixed_layer_angstrom": 0.0, "contact_atoms": 42, "contact_atoms_over_3.6_angstrom_from_the_semiconductors": 42, "structure_from_the_learned_potential": {"lattice_angstrom": [[5.035, 0.0, 0.0], [0.0, 10.071, 0.0], [0.741, -4.029, 34.141]], "species": ["Pd", "Pd", "Pd", "V", "V", "V", "Pd", "Pd", "Pd", "Pd", "Pd", "Pd", "F", "F", "F", "F", "F", "F", "F", "F", "C", "C", "C", "C", "C", "C", "C", "C", "C", "C", "C", "C", "C", "C", "C", "C", "C", "C", "C", "C", "C", "C", "C", "C", "C", "C", "C", "C", "C", "C", "C", "C", "C", "C", "C", "C", "C", "C", "C", "C", "C", "C", "C", "C", "C", "C", "C", "C", "C", "C", "C", "C", "C", "C", "C", "C", "C", "C", "C", "C", "C", "C", "C", "C", "C", "C", "C", "C", "C", "C", "C", "C", "C", "C", "C", "C", "C", "C", "C", "C", "C", "C", "C", "C", "C", "C", "C", "C", "C", "C", "C", "C", "C", "C", "C", "C", "C", "C", "C", "C", "C", "C", "C", "C", "C", "C", "C", "C", "C", "C", "C", "C", "C", "C", "C", "C", "C", "C", "C", "C", "C", "C", "C", "C", "C", "C", "C", "C", "C", "C", "C", "C", "C", "C", "C", "C", "C", "C", "C", "C", "C", "C", "C", "C", "C", "C", "C", "C", "C", "C", "C", "C", "F", "F", "F", "F", "F", "F", "F", "F", "Pd", "Pd", "Pd", "Pd", "Pd", "Pd", "V", "V", "V", "Pd", "Pd", "Pd", "Pd", "Pd", "Pd", "V", "V", "V", "Pd", "Pd", "Pd", "Pd", "Pd", "Pd", "V", "V", "V", "Pd", "Pd", "Pd"], "cartesian_positions_angstrom": [[0.268, 0.287, -14.104], [1.953, 3.652, -14.09], [3.614, 6.997, -14.096], [2.851, 9.343, -13.221], [4.547, 2.634, -13.212], [1.174, 5.984, -13.196], [0.264, 8.263, -12.397], [1.954, 1.546, -12.398], [3.653, 4.911, -12.377], [4.398, 0.687, -11.612], [2.708, 7.41, -11.598], [1.069, 4.044, -11.584], [3.779, 2.513, -9.212], [1.266, 2.506, -9.215], [3.768, 0.016, -9.204], [1.262, 0.007, -9.212], [3.778, 5.055, -9.204], [1.259, 7.53, -9.213], [3.793, 7.539, -9.209], [1.26, 5.066, -9.203], [3.776, 2.972, -7.93], [1.261, 2.971, -7.931], [1.261, 9.622, -7.929], [3.776, 4.588, -7.923], [1.261, 8.0, -7.93], [3.779, 9.617, -7.916], [1.26, 4.583, -7.918], [3.781, 8.007, -7.924], [0.004, 9.991, -7.132], [2.518, 2.6, -7.132], [2.519, 4.953, -7.127], [2.519, 9.989, -7.128], [5.033, 2.6, -7.135], [5.038, 4.957, -7.129], [2.52, 7.634, -7.135], [5.037, 7.636, -7.13], [2.519, 6.295, -6.316], [5.038, 6.297, -6.313], [2.518, 1.261, -6.314], [0.0, 1.26, -6.316], [2.519, 8.808, -6.148], [2.518, 3.774, -6.146], [0.002, 8.815, -6.146], [5.037, 3.777, -6.146], [1.258, 1.26, -5.39], [1.259, 6.296, -5.386], [3.779, 1.255, -5.389], [3.781, 6.292, -5.386], [3.778, 8.811, -5.292], [1.262, 3.779, -5.29], [1.259, 8.814, -5.292], [3.777, 3.774, -5.294], [1.258, 7.545, -4.451], [3.779, 7.544, -4.45], [1.258, 5.046, -4.447], [3.777, 5.044, -4.448], [3.778, 0.005, -4.446], [1.26, 0.008, -4.448], [3.772, 2.509, -4.45], [1.257, 2.511, -4.446], [2.518, 7.553, -3.561], [2.518, 0.0, -3.561], [2.518, 2.518, -3.561], [2.518, 5.036, -3.561], [0.0, 7.553, -3.561], [0.0, 0.0, -3.561], [0.0, 2.518, -3.561], [5.036, 5.036, -3.561], [2.518, 8.812, -2.67], [2.518, 1.259, -2.67], [2.518, 3.777, -2.67], [2.518, 6.294, -2.67], [0.0, 8.812, -2.67], [0.0, 1.259, -2.67], [5.036, 3.777, -2.67], [5.036, 6.294, -2.67], [3.777, 6.294, -1.78], [3.777, 8.812, -1.78], [3.777, 1.259, -1.78], [3.777, 3.777, -1.78], [1.259, 6.294, -1.78], [1.259, 8.812, -1.78], [1.259, 1.259, -1.78], [1.259, 3.777, -1.78], [3.777, 7.553, -0.89], [3.777, 10.071, -0.89], [3.777, 2.518, -0.89], [3.777, 5.036, -0.89], [1.259, 7.553, -0.89], [1.259, 10.071, -0.89], [1.259, 2.518, -0.89], [1.259, 5.036, -0.89], [0.0, 5.036, 0.0], [0.0, 7.553, 0.0], [0.0, 0.0, 0.0], [0.0, 2.518, 0.0], [2.518, 5.036, 0.0], [2.518, 7.553, 0.0], [2.518, 0.0, 0.0], [2.518, 2.518, 0.0], [0.0, 6.294, 0.89], [0.0, 8.812, 0.89], [0.0, 1.259, 0.89], [5.036, 3.777, 0.89], [2.518, 6.294, 0.89], [2.518, 8.812, 0.89], [2.518, 1.259, 0.89], [2.518, 3.777, 0.89], [1.259, 3.777, 1.78], [1.259, 6.294, 1.78], [1.259, 8.812, 1.78], [1.259, 1.259, 1.78], [3.777, 3.777, 1.78], [3.777, 6.294, 1.78], [3.777, 8.812, 1.78], [3.777, 1.259, 1.78], [1.259, 5.036, 2.67], [1.259, 7.553, 2.67], [1.259, 0.0, 2.67], [1.259, 2.518, 2.67], [3.777, 5.036, 2.67], [3.777, 7.553, 2.67], [3.777, 0.0, 2.67], [3.777, 2.518, 2.67], [2.518, 2.518, 3.561], [2.518, 5.036, 3.561], [2.518, 7.553, 3.561], [2.518, 0.0, 3.561], [5.036, 2.518, 3.561], [5.036, 5.036, 3.561], [5.036, 7.553, 3.561], [0.0, 0.0, 3.561], [5.025, 6.293, 4.451], [2.53, 1.258, 4.45], [2.527, 8.812, 4.448], [2.53, 3.776, 4.447], [2.527, 6.296, 4.448], [5.027, 8.813, 4.449], [5.027, 1.258, 4.449], [5.028, 3.776, 4.449], [1.258, 6.294, 5.292], [1.259, 8.814, 5.293], [1.26, 1.259, 5.291], [1.262, 3.776, 5.288], [3.776, 6.294, 5.392], [3.777, 3.778, 5.386], [3.778, 8.815, 5.388], [3.778, 1.26, 5.39], [1.259, 10.075, 6.145], [1.258, 5.034, 6.144], [1.258, 7.556, 6.147], [1.26, 2.519, 6.146], [3.774, 7.555, 6.318], [3.778, -0.001, 6.317], [3.778, 5.034, 6.318], [3.778, 2.518, 6.318], [2.439, 10.067, 7.131], [0.082, 5.036, 7.131], [0.079, 7.55, 7.134], [2.436, 7.554, 7.131], [0.084, 10.074, 7.134], [0.081, 2.515, 7.132], [2.435, 5.032, 7.131], [2.436, 2.516, 7.132], [2.065, 8.81, 7.918], [0.452, 3.775, 7.922], [2.064, 1.255, 7.924], [0.445, 6.29, 7.93], [0.455, 8.811, 7.93], [2.056, 6.292, 7.918], [2.063, 3.774, 7.925], [0.451, 1.261, 7.934], [2.554, 8.803, 9.199], [2.532, 1.258, 9.205], [5.003, 3.795, 9.205], [5.013, 6.298, 9.214], [0.005, 8.806, 9.218], [5.032, 1.258, 9.219], [2.516, 3.781, 9.209], [2.525, 6.296, 9.208], [1.292, 6.247, 11.579], [2.924, 9.587, 11.598], [4.648, 2.87, 11.6], [0.346, 8.737, 12.374], [3.734, 5.375, 12.386], [2.058, 2.024, 12.387], [1.163, 4.299, 13.206], [2.831, 7.65, 13.202], [4.502, 0.936, 13.209], [0.39, 6.639, 14.08], [3.743, 3.284, 14.091], [2.051, 9.99, 14.092], [1.09, 2.326, 14.91], [2.774, 5.686, 14.912], [4.443, 9.037, 14.911], [0.291, 4.648, 15.79], [1.968, 8.002, 15.794], [3.643, 1.288, 15.786], [2.841, 3.595, 16.655], [4.527, 6.955, 16.655], [1.163, 0.24, 16.658], [0.222, 2.656, 17.478], [1.908, 6.014, 17.479], [3.584, 9.374, 17.48], [4.454, 4.96, 18.34], [1.106, 8.321, 18.344], [2.776, 1.604, 18.34], [1.972, 3.922, 19.224], [3.66, 7.289, 19.223], [0.304, 0.573, 19.23]]}, "structure_relaxed_in_r2scan": {"lattice_angstrom": [[5.035, 0.0, 0.0], [0.0, 10.071, 0.0], [0.774, -4.007, 34.798]], "species": ["Pd", "Pd", "Pd", "V", "V", "V", "Pd", "Pd", "Pd", "Pd", "Pd", "Pd", "F", "F", "F", "F", "F", "F", "F", "F", "C", "C", "C", "C", "C", "C", "C", "C", "C", "C", "C", "C", "C", "C", "C", "C", "C", "C", "C", "C", "C", "C", "C", "C", "C", "C", "C", "C", "C", "C", "C", "C", "C", "C", "C", "C", "C", "C", "C", "C", "C", "C", "C", "C", "C", "C", "C", "C", "C", "C", "C", "C", "C", "C", "C", "C", "C", "C", "C", "C", "C", "C", "C", "C", "C", "C", "C", "C", "C", "C", "C", "C", "C", "C", "C", "C", "C", "C", "C", "C", "C", "C", "C", "C", "C", "C", "C", "C", "C", "C", "C", "C", "C", "C", "C", "C", "C", "C", "C", "C", "C", "C", "C", "C", "C", "C", "C", "C", "C", "C", "C", "C", "C", "C", "C", "C", "C", "C", "C", "C", "C", "C", "C", "C", "C", "C", "C", "C", "C", "C", "C", "C", "C", "C", "C", "C", "C", "C", "C", "C", "C", "C", "C", "C", "C", "C", "C", "C", "C", "C", "C", "C", "F", "F", "F", "F", "F", "F", "F", "F", "Pd", "Pd", "Pd", "Pd", "Pd", "Pd", "V", "V", "V", "Pd", "Pd", "Pd", "Pd", "Pd", "Pd", "V", "V", "V", "Pd", "Pd", "Pd", "Pd", "Pd", "Pd", "V", "V", "V", "Pd", "Pd", "Pd"], "cartesian_positions_angstrom": [[0.294, 0.27, -14.517], [1.964, 3.623, -14.519], [3.632, 6.968, -14.519], [2.9, 9.326, -13.712], [4.566, 2.612, -13.691], [1.193, 5.963, -13.7], [0.236, 8.252, -12.802], [1.96, 1.54, -12.802], [3.621, 4.89, -12.798], [4.429, 0.714, -12.032], [2.701, 7.401, -12.045], [1.051, 4.05, -12.034], [3.776, 2.518, -9.201], [1.257, 2.51, -9.206], [3.772, 0.003, -9.208], [1.264, 0.013, -9.208], [3.775, 5.046, -9.212], [1.257, 7.556, -9.208], [3.782, 7.54, -9.209], [1.26, 5.042, -9.203], [3.775, 2.967, -7.934], [1.258, 2.961, -7.936], [1.261, 9.627, -7.942], [3.777, 4.595, -7.945], [1.26, 8.006, -7.938], [3.777, 9.619, -7.937], [1.258, 4.589, -7.935], [3.779, 7.997, -7.94], [0.001, 9.996, -7.136], [2.517, 2.595, -7.131], [2.519, 4.956, -7.132], [2.519, 9.992, -7.13], [5.035, 2.594, -7.132], [5.032, 4.957, -7.132], [2.518, 7.628, -7.135], [5.037, 7.634, -7.132], [2.52, 6.294, -6.315], [5.034, 6.295, -6.318], [2.517, 1.258, -6.315], [0.001, 1.258, -6.314], [2.517, 8.807, -6.152], [2.519, 3.776, -6.152], [0.001, 8.816, -6.153], [5.034, 3.776, -6.152], [1.259, 1.261, -5.389], [1.259, 6.292, -5.392], [3.775, 1.258, -5.392], [3.776, 6.295, -5.39], [3.777, 8.813, -5.299], [1.259, 3.775, -5.297], [1.26, 8.812, -5.297], [3.776, 3.775, -5.296], [1.259, 7.544, -4.452], [3.776, 7.547, -4.452], [1.259, 5.044, -4.45], [3.777, 5.042, -4.45], [3.777, 0.008, -4.451], [1.258, 0.008, -4.452], [3.777, 2.507, -4.45], [1.26, 2.511, -4.45], [2.518, 7.553, -3.561], [2.518, 0.0, -3.561], [2.518, 2.518, -3.561], [2.518, 5.036, -3.561], [0.0, 7.553, -3.561], [0.0, 0.0, -3.561], [0.0, 2.518, -3.561], [5.036, 5.036, -3.561], [2.518, 8.812, -2.67], [2.518, 1.259, -2.67], [2.518, 3.777, -2.67], [2.518, 6.294, -2.67], [0.0, 8.812, -2.67], [0.0, 1.259, -2.67], [5.036, 3.777, -2.67], [5.036, 6.294, -2.67], [3.777, 6.294, -1.78], [3.777, 8.812, -1.78], [3.777, 1.259, -1.78], [3.777, 3.777, -1.78], [1.259, 6.294, -1.78], [1.259, 8.812, -1.78], [1.259, 1.259, -1.78], [1.259, 3.777, -1.78], [3.777, 7.553, -0.89], [3.777, 10.071, -0.89], [3.777, 2.518, -0.89], [3.777, 5.036, -0.89], [1.259, 7.553, -0.89], [1.259, 10.071, -0.89], [1.259, 2.518, -0.89], [1.259, 5.036, -0.89], [0.0, 5.036, 0.0], [0.0, 7.553, 0.0], [0.0, 0.0, 0.0], [0.0, 2.518, 0.0], [2.518, 5.036, 0.0], [2.518, 7.553, 0.0], [2.518, 0.0, 0.0], [2.518, 2.518, 0.0], [0.0, 6.294, 0.89], [0.0, 8.812, 0.89], [0.0, 1.259, 0.89], [5.036, 3.777, 0.89], [2.518, 6.294, 0.89], [2.518, 8.812, 0.89], [2.518, 1.259, 0.89], [2.518, 3.777, 0.89], [1.259, 3.777, 1.78], [1.259, 6.294, 1.78], [1.259, 8.812, 1.78], [1.259, 1.259, 1.78], [3.777, 3.777, 1.78], [3.777, 6.294, 1.78], [3.777, 8.812, 1.78], [3.777, 1.259, 1.78], [1.259, 5.036, 2.67], [1.259, 7.553, 2.67], [1.259, 0.0, 2.67], [1.259, 2.518, 2.67], [3.777, 5.036, 2.67], [3.777, 7.553, 2.67], [3.777, 0.0, 2.67], [3.777, 2.518, 2.67], [2.518, 2.518, 3.561], [2.518, 5.036, 3.561], [2.518, 7.553, 3.561], [2.518, 0.0, 3.561], [5.036, 2.518, 3.561], [5.036, 5.036, 3.561], [5.036, 7.553, 3.561], [0.0, 0.0, 3.561], [5.028, 6.294, 4.448], [2.527, 1.258, 4.449], [2.527, 8.812, 4.45], [2.525, 3.777, 4.448], [2.525, 6.294, 4.45], [5.028, 8.812, 4.448], [5.028, 1.26, 4.448], [5.027, 3.777, 4.449], [1.259, 6.294, 5.292], [1.26, 8.813, 5.293], [1.259, 1.259, 5.293], [1.257, 3.776, 5.293], [3.776, 6.293, 5.389], [3.777, 3.775, 5.388], [3.778, 8.815, 5.388], [3.778, 1.26, 5.389], [1.262, 10.072, 6.147], [1.259, 5.034, 6.146], [1.263, 7.553, 6.146], [1.261, 2.516, 6.146], [3.776, 7.555, 6.31], [3.78, 0.002, 6.313], [3.772, 5.033, 6.312], [3.773, 2.518, 6.315], [2.443, 10.07, 7.127], [0.076, 5.033, 7.124], [0.08, 7.549, 7.122], [2.441, 7.554, 7.129], [0.081, 10.071, 7.128], [0.077, 2.521, 7.124], [2.436, 5.038, 7.131], [2.437, 2.516, 7.134], [2.072, 8.813, 7.93], [0.45, 3.778, 7.926], [2.075, 1.255, 7.936], [0.447, 6.294, 7.928], [0.449, 8.809, 7.927], [2.076, 6.297, 7.94], [2.072, 3.777, 7.939], [0.45, 1.261, 7.926], [2.54, 8.808, 9.199], [2.531, 1.264, 9.204], [5.023, 3.784, 9.196], [5.028, 6.294, 9.197], [0.002, 8.808, 9.199], [5.031, 1.257, 9.194], [2.524, 3.774, 9.208], [2.536, 6.296, 9.21], [1.29, 6.214, 11.912], [2.967, 9.586, 11.912], [4.617, 2.84, 11.907], [0.394, 8.732, 12.666], [3.756, 5.369, 12.668], [2.051, 2.019, 12.672], [1.109, 4.3, 13.579], [2.803, 7.659, 13.569], [4.476, 0.942, 13.571], [0.366, 6.651, 14.382], [3.715, 3.286, 14.386], [2.039, 10.004, 14.387], [1.09, 2.318, 15.184], [2.775, 5.677, 15.176], [4.451, 9.035, 15.179], [0.319, 4.646, 16.029], [1.994, 8.002, 16.033], [3.667, 1.289, 16.038], [2.84, 3.589, 16.93], [4.524, 6.943, 16.928], [1.162, 0.23, 16.929], [0.253, 2.673, 17.734], [1.939, 6.03, 17.734], [3.609, 9.385, 17.73], [4.459, 4.971, 18.637], [1.113, 8.328, 18.621], [2.78, 1.614, 18.624], [1.999, 3.94, 19.487], [3.692, 7.302, 19.481], [0.323, 0.577, 19.48]]}}], "notes_on_the_results": {"notes": ["the relaxation of cell 1 stopped before it had settled, so those values aren't a fully relaxed interface's", "the search could add or remove atoms at the chemical potentials given, as if from a reservoir, and the interface energy includes what that gained; had the two crystals been their only source, with pure elements left over, the same cells would give −2.29 J/m², or less if those elements reacted in turn"]}, "run_times": ["structure search with the learned potential PET-MAD, 3 runs (165 to 210 atoms): 1,018 to 1,122 s each on 16 vCPUs (Intel Xeon).", "r²SCAN relaxation in our DFT code, 2 runs (165 to 210 atoms): 413 to 1,044 s each on 16 vCPUs (Intel Xeon).", "r²SCAN single point in our DFT code (210 atoms): 1,831 s on 16 vCPUs (Intel Xeon).", "relaxation with the learned potential PET-MAD (330 atoms): 806 s on 16 vCPUs (Intel Xeon).", "r²SCAN relaxation in our DFT code (330 atoms): 4,201 s on 16 vCPUs (Intel Xeon).", "r²SCAN single point in our DFT code (330 atoms): 1,023 s on 16 vCPUs (Intel Xeon)."]}